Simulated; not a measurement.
{"formula": "Ba(O2)3", "space_group": "C2/c", "property": "a calculation that gave no result", "of": {"calculation": "the vibrations' shifts with pressure"}, "method": {"name": "the vibrations' shifts with pressure, for the crystal as relaxed in r²SCAN", "program": "dft"}, "notes": ["The remaining notes are on the crystal's structure and ground state.", "A crystal with this formula and space group has been made, but this one began from another, predicted structure, and needn't have the same arrangement of atoms.", "Where the moments lie on non-metals, the gap in r²SCAN can be far narrower than a hybrid functional's.", "r²SCAN can choose the wrong magnetic order, or give one to a crystal that really has none."], "caution": "Some of these results are doubtful; see the notes after them.", "structure": {"cell": {"a": 6.618, "b": 11.213, "c": 6.761, "beta": 93.74}, "sites": [["Ba", "4e", 0, 0.1706, 0.25], ["O", "8f", 0.1763, 0.0403, 0.6212], ["O", "8f", 0.1713, 0.263, 0.9373], ["O", "8f", 0.2099, 0.3762, 0.4281]], "relaxed_in": "r²SCAN", "starting_structure": "a calculated one from the Alexandria database"}, "ground_state": {"method": "r²SCAN", "program": "dft", "energy_above_hull_meV_per_atom": 99, "magnetic_order": "antiferromagnetic", "kind_of_order_is_decided_in_this_method": false}, "notes_on_the_results": {"notes": ["No shifts with pressure are given, since the cell's shape doesn't follow smoothly.", "The remaining notes are on the crystal's structure and ground state.", "Started from a learned potential's guess instead, DFT relaxes the crystal into another form, with space group C2/c and 16.90 Å³ per atom, which is 3 meV per atom lower.", "Another structure of this formula, one from the Materials Project in space group Pbca, lies 27 meV per atom below the crystal."]}, "run_times": {"this_calculation": ["r²SCAN relaxation in a fixed cell, 9 runs (14 atoms, 180 k-points, spin-polarised): from 39 s (2 steps) to 2.5 min (11 steps) on 16 vCPUs (Intel Xeon), summing to 16 min."]}}